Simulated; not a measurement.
{"material": "amorphous Si₁₂Te₈₈", "nominal_atomic_percent": {"Si": 12.0, "Te": 88.0}, "how_its_cells_were_made": "A learned potential (a NEP) cooled 6 melts of about 100 atoms (starting temperature 1200 K) at 0.7 K/ps, under 0.3 GPa, and another, PET-MAD, annealed them. VASP, in r²SCAN+rVV10 without spin, then relaxed each glass's atoms and volume at 0 K. The melts were cooled under a load, which was chosen to bring six trial glasses near their measured densities. So fast a quench leaves more disorder than a real glass has, and the composition may really crystallise or unmix.", "cell": "Number 3 of 6. One cell's values scatter about the glass's.", "atoms_in_the_cell": {"Si": 12, "Te": 88}, "structure": {"method": "A learned potential's quench, last relaxed in r²SCAN+rVV10 by our DFT code.", "cubic_cell_side_angstrom": 15.409, "positions_angstrom": {"Si": [[14.95, 15.25, 4.29], [12.0, 9.72, 6.71], [13.89, 2.89, 4.63], [14.01, 15.14, 12.65], [6.19, 6.69, 7.77], [5.88, 8.72, 6.59], [4.36, 3.78, 14.29], [12.8, 6.1, 5.65], [11.17, 0.65, 10.35], [8.98, 7.24, 5.33], [2.74, 1.68, 3.02], [14.43, 10.48, 9.56]], "Te": [[11.69, 9.92, 4.22], [4.46, 7.78, 1.21], [7.43, 5.29, 6.0], [5.78, 6.24, 3.23], [8.77, 9.07, 9.42], [14.67, 1.24, 6.37], [13.8, 13.01, 4.56], [5.52, 1.54, 5.06], [13.46, 1.98, 13.7], [6.75, 4.62, 14.19], [9.97, 6.83, 3.05], [3.78, 6.38, 8.49], [13.47, 14.98, 10.18], [1.84, 9.21, 14.61], [5.99, 7.48, 13.92], [4.18, 11.95, 0.37], [10.6, 11.96, 1.14], [1.29, 2.55, 1.15], [7.49, 1.69, 14.98], [7.68, 13.1, 3.01], [9.67, 4.08, 9.13], [5.61, 11.0, 12.1], [0.03, 3.45, 10.3], [12.51, 5.32, 11.42], [8.65, 7.94, 15.04], [3.13, 3.16, 5.03], [1.05, 14.63, 12.99], [8.3, 10.46, 11.78], [3.38, 14.05, 7.68], [3.08, 7.29, 12.9], [5.29, 13.15, 4.36], [3.81, 2.56, 8.55], [12.38, 13.41, 13.47], [11.0, 14.98, 4.1], [11.96, 14.31, 0.66], [10.78, 7.16, 12.6], [8.79, 1.35, 4.44], [5.13, 1.39, 2.21], [0.16, 8.75, 10.99], [11.62, 2.28, 8.49], [7.82, 9.48, 5.17], [5.18, 13.74, 11.63], [4.27, 10.92, 3.05], [11.11, 4.48, 15.13], [10.92, 11.66, 7.94], [11.62, 3.99, 4.87], [13.62, 7.84, 3.97], [3.56, 9.14, 5.6], [6.14, 13.8, 0.39], [7.51, 2.38, 8.31], [13.71, 1.33, 2.63], [9.61, 12.76, 5.16], [1.17, 10.98, 12.5], [1.59, 1.28, 9.49], [14.86, 6.82, 0.02], [8.06, 5.01, 2.26], [4.48, 1.3, 14.5], [1.94, 14.74, 3.63], [7.91, 10.07, 1.11], [10.15, 2.2, 0.9], [0.97, 14.55, 0.34], [0.32, 11.46, 3.29], [10.94, 7.28, 7.17], [7.53, 6.66, 9.93], [2.71, 11.5, 8.54], [5.59, 10.48, 8.33], [12.06, 10.77, 10.36], [15.31, 11.87, 0.64], [14.74, 5.49, 7.16], [0.35, 12.6, 9.78], [3.39, 4.31, 12.0], [8.49, 12.25, 14.69], [5.51, 2.86, 10.76], [5.81, 14.24, 9.03], [0.46, 3.33, 13.0], [2.89, 4.82, 0.68], [13.06, 8.84, 0.58], [8.15, 0.14, 12.48], [10.51, 1.68, 12.6], [9.4, 14.3, 10.0], [4.25, 8.6, 10.19], [0.15, 4.75, 4.3], [13.49, 6.94, 9.4], [13.37, 4.86, 1.32], [14.48, 9.63, 7.16], [2.67, 7.51, 3.53], [12.25, 9.34, 13.37], [8.69, 0.23, 7.08]]}}, "density": {"method": "The volume that VASP's r²SCAN+rVV10 gave after the learned potential's quench.", "known_error": "It was about 4% under the measured density in 32 chalcogenide glasses and films.", "g_per_cm3": 5.25}, "thermal_conductivity": {"method": "Calculated by the harmonic theory of Allen and Feldman, in r²SCAN+rVV10 without spin, by our plane-wave PAW DFT code. That relaxed the cell's atoms again at its volume, to 0.003 eV/Å, and found its force constants by perturbation theory, at 300 eV and Γ. They were interpolated to 4×4×4 wavevectors. The long-ranged forces of the Born charges are left out in this cell, where the filled and empty levels at that k-point, which may be a defect's, lie within 0.5 eV, and the levels there are smeared by 0.05 eV. A mode's diffusivity sums its couplings to the others by the heat flux, and we gave that sum's delta function a Gaussian's standard deviation of 0.27 meV, which is four spacings of the lower half of the modes. The modes have Bose–Einstein statistics, and the structure is frozen at every temperature. Anharmonicity, the long free paths of sound waves, any electrons' heat and a film's interfaces are left out.", "known_error": "It usually reads low, and it failed its check on changes. For about 35 chalcogenide glasses and films at room temperature, it gave a median of about 0.75 of the measured value, and 0.6 to 1.15 for eight in ten. Most bulk selenides read about 0.7, as did Ge₂Sb₂Te₅, the best-measured film, while one laboratory's films and two Te-rich glasses mostly read high. It followed the changes among bulk Ge–Ga–Se glasses, but among like tellurides it did worse than assuming none. Other temperatures are unchecked, and many such glasses soften or crystallise below 600 K.", "at_300_k_w_per_m_k": 0.119, "along_x_y_and_z_at_300_k_w_per_m_k": [0.117, 0.117, 0.121], "by_temperature_w_per_m_k": {"100 K": 0.113, "150 K": 0.116, "200 K": 0.117, "250 K": 0.118, "300 K": 0.119, "400 K": 0.119, "500 K": 0.119, "600 K": 0.119}}, "run_times": ["r²SCAN+rVV10 relaxation, perturbation theory and Allen–Feldman sums in our DFT code (100 atoms): 3,097 s on 16 vCPUs (AMD EPYC)."]}